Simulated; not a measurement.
{"property": "binding energies and charge levels of a defect pair", "host": "bulk 2H-WS₂", "formula": "WS2", "space_group": "P6_3/mmc", "defect": "Cl on a site of S next to Re on a site of W", "symbol": "Cl_S–Re_W", "method": "The defects' values and the gaps are calculated by DFT, and not measured. The main ones are the hybrid HSE06's, with r²SCAN's beside them where those were obtained. The program is the DFT code, a plane-wave PAW code, at 420 eV, with one mean-value k-point in each supercell. In every functional the cell is held at the measured lattice, and the host's sites and the distances between them are r²SCAN's. At each charge r²SCAN relaxed many starts in the small cell (sites, bonds made or broken, spins and random moves), and the best of those in the main cell. HSE06 then relaxed the best few at the charges that might be stable, with further starts where a carrier might settle on one atom. Charged cells have Kumagai and Oba's correction (Phys. Rev. B 89, 195205), by our own code, with the static permittivity. Band edges are the perfect crystal's in the same functional, a hybrid's from a coarse mesh plus r²SCAN's change to a fine one, and they aren't shifted to the measured gap. A hybrid's band edges have the atoms where its own relaxed perfect supercell has them. As a check of the size, r²SCAN's lowest structures were relaxed again in the large cell. There is no spin–orbit coupling, dispersion term or vibrational energy. Each run's spin is collinear and fixed. Open shells with no net spin were tried only on dangling bonds in a covalent crystal, or where some moments had turned over by themselves. Holes on separate anions were mostly tried only with parallel spins, so their net spin is undecided.", "known_error": "Against 60 measured levels of pairs, most of them in Si and none a deep one in an oxide, this method's HSE06 missed by 0.09 eV on average and by at most 0.42, so close levels or spins may be in the wrong order, and 14 of the 60 came out metastable or at or beyond a band's edge. Against 18 measured binding energies HSE06 missed by 0.21 eV on average and by at most 0.74, nearly always binding too strongly. Other functionals' values weren't checked against measurements. Levels in wide-gap oxides and nitrides are probably less sure, since they move with the share of exact exchange. The large cell moved about 95% of r²SCAN's levels and bindings by 0.09 eV or less, though it tends to move a layered host's further. Searching 61 defects again, with three times the random moves, found a lower state in HSE06 for 5 of them, by 0.2 to 0.5 eV, and at 7 of 183 stable charges.", "definitions": "The two parts are nearest neighbours of their kinds of site, and an interstitial lies beside its partner or on an atom beside it. A binding energy is the separate parts' energy less the pair's, so it's positive where they attract. At a fixed charge the parts share it in the cheapest way that their counted states allow, which may leave a hole (h⁺) or an electron (e⁻) to the crystal. At a given Fermi level each has its own stable charge, and electrons come and go at that level. A neutral defect is the lowest of its neutral state and its charged ones with their carriers given to the crystal, at the band's edge or self-trapped. Each charge has the lowest sites, shape and spin that were found for it, so a level may join states on unlike sites. Levels are thermodynamic. Stable charges, structures and unlabelled values are HSE06's. A level at or just beyond an edge is of a localised state, and may lie inside the real gap, above all where HSE06's is too narrow. Another functional's values are for the same charges, from its own valence band, and may lie outside its own gap. They're left out where no such state was obtained in it, or its lowest isn't counted. A state isn't counted if a carrier has over 30% of its weight spread on the far half of the atoms, so shallow, hydrogen-like levels are missing, and such a donor or acceptor shows as charged across the gap. Nor is one in which the host breaks down at an extreme charge, by joining its anions with more holes than the parts bring or by further atoms leaving their sites, though most that have a milder charge's shape do count, as do most pairs with v_O at +2. Such states weren't searched in full. A state's energy is its cell's less the perfect cell's, with its electrons exchanged at the valence band's top and no reservoir for its atoms. Its nearest atoms are in Å from its middle. An atom's moment is the spin in its share of the cell, which can be a neighbour's dangling bond's. A small v is a vacancy.", "notes_with_values_in_HSE06_unless_they_name_another_method": ["Some of these results are doubtful; see the notes after them."], "band_gap_eV": {"HSE06": 1.52, "r2SCAN": 1.09}, "binding_energies": {"at_fixed_charge": [{"reaction": "Cl_S(+1) + Re_W(0) → Cl_S–Re_W(+1)", "binding_eV": {"HSE06": 0.4, "r2SCAN": 0.39, "r2SCAN_in_the_large_cell": 0.39}}, {"reaction": "Cl_S(0) + Re_W(0) → Cl_S–Re_W(0)", "binding_eV": {"HSE06": 1.01, "r2SCAN": 0.93, "r2SCAN_in_the_large_cell": 0.94}}], "by_fermi_level_in_HSE06": [{"fermi_level": "the valence band's top", "reaction": "Cl_S(+1) + Re_W(+1) + e⁻ → Cl_S–Re_W(+1)", "binding_eV": {"HSE06": -0.63}}, {"fermi_level": "mid-gap", "reaction": "Cl_S(+1) + Re_W(+1) + 2 e⁻ → Cl_S–Re_W(0)", "binding_eV": {"HSE06": 0.41}}, {"fermi_level": "the conduction band's bottom", "reaction": "Cl_S(0) + Re_W(-1) → Cl_S–Re_W(0) + e⁻", "binding_eV": {"HSE06": 0.94}}], "between_neutral_defects_in_HSE06": {"binding_eV": {"HSE06": 1.01}, "with_their_carriers_in_the_crystal": []}}, "stable_charges_in_HSE06": [1, 0], "charge_transition_levels": [{"transition": "(+1/0)", "above_valence_band_eV": {"HSE06": 0.48, "r2SCAN": 0.35, "r2SCAN_in_the_large_cell": 0.37}, "below_conduction_band_in_HSE06_eV": 1.04}], "levels_at_or_just_beyond_an_edge_in_HSE06": [{"transition": "(+2/+1)", "above_valence_band_eV": {"HSE06": -0.07, "r2SCAN": -0.2, "r2SCAN_in_the_large_cell": -0.14}, "below_conduction_band_in_HSE06_eV": 1.59}], "parts_alone": {"Cl_S": {"stable_charges_in_HSE06": [1, 0], "charge_transition_levels": [{"transition": "(+1/0)", "above_valence_band_eV": {"HSE06": 1.09, "r2SCAN": 0.89, "r2SCAN_in_the_large_cell": 0.92}, "below_conduction_band_in_HSE06_eV": 0.43}], "levels_at_or_just_beyond_an_edge_in_HSE06": [{"transition": "(0/-1)", "above_valence_band_eV": {"HSE06": 1.53}, "below_conduction_band_in_HSE06_eV": -0.01}]}, "Re_W": {"stable_charges_in_HSE06": [1, 0, -1], "charge_transition_levels": [{"transition": "(+1/0)", "above_valence_band_eV": {"HSE06": 1.04, "r2SCAN": 0.87, "r2SCAN_in_the_large_cell": 0.89}, "below_conduction_band_in_HSE06_eV": 0.48}, {"transition": "(0/-1)", "above_valence_band_eV": {"HSE06": 1.45, "r2SCAN": 1.18, "r2SCAN_in_the_large_cell": 1.19}, "below_conduction_band_in_HSE06_eV": 0.07}]}}, "states": [{"method": "HSE06", "charge": 2, "stable_for_fermi_levels_eV": null, "net_spin_μB": 0, "structure": "One Cl lies on a 3-fold site of S, with 1 Re at 2.42 Å, 2 W at 2.45 Å and 4 S at 3.11 to 3.16 Å. One Re lies on a 6-fold site of W, with 5 S at 2.37 Å and 1 Cl at 2.42 Å. Those two atoms are 2.42 Å apart.", "energy_eV": {"HSE06": -658.62}, "of_which_Kumagai_Oba_correction_eV": 0.605}, {"method": "HSE06", "charge": 1, "stable_for_fermi_levels_eV": [0.0, 0.48], "net_spin_μB": 1, "structure": "One Cl lies on a 3-fold site of S, with 2 W at 2.45 Å, 1 Re at 2.81 Å and 2 S at 3.03 Å. One Re lies on a 6-fold site of W, with 5 S at 2.34 to 2.37 Å and 1 Cl at 2.81 Å. Those two atoms are 2.81 Å apart. Its largest moments, in μB, are 0.70 on Re and 0.13 on Cl.", "energy_eV": {"HSE06": -658.693}, "of_which_Kumagai_Oba_correction_eV": 0.149, "nearest_atoms": ["Cl 0.00 -1.05 0.94", "Re 0.00 1.05 -0.94", "S 0.00 -0.84 -2.31", "S -1.60 1.89 -2.43", "S 1.60 1.89 -2.42", "S -1.54 1.85 0.68", "S 1.54 1.86 0.68", "W 1.58 -1.78 -0.79", "W -1.58 -1.78 -0.79", "S -1.59 -3.63 0.74", "S 1.59 -3.62 0.73", "W -1.58 3.69 -0.85", "W 1.58 3.69 -0.85", "W -3.14 0.95 -0.83", "W 3.14 0.95 -0.83", "S -3.16 -0.86 0.74", "S 3.16 -0.86 0.74", "S 1.57 -1.78 3.79", "S -1.59 -1.78 3.79"]}, {"method": "HSE06", "charge": 0, "stable_for_fermi_levels_eV": [0.48, 1.52], "net_spin_μB": 0, "structure": "One Cl lies 0.46 Å from a 3-fold site of S, with 2 W at 2.46 to 2.47 Å, 2 S at 2.93 to 2.94 Å and 1 Re at 3.10 Å. One Re lies on a 6-fold site of W, with 5 S at 2.31 to 2.37 Å. Those two atoms are 3.10 Å apart.", "energy_eV": {"HSE06": -658.215}, "of_which_Kumagai_Oba_correction_eV": 0, "nearest_atoms": ["Cl 0.00 -1.14 1.05", "Re 0.00 1.14 -1.05", "S 0.00 -0.79 -2.33", "S 1.64 1.96 -2.47", "S -1.64 1.96 -2.48", "S -1.50 1.88 0.62", "S 1.50 1.89 0.62", "W 1.55 -1.72 -0.77", "W -1.55 -1.72 -0.77", "S -1.60 -3.58 0.73", "S 1.60 -3.58 0.72", "W -1.59 3.74 -0.89", "W 1.59 3.75 -0.89", "W 3.14 1.02 -0.86", "W -3.14 1.02 -0.86", "S 3.15 -0.79 0.73", "S -3.15 -0.78 0.73", "S 1.58 -1.72 3.79", "S -1.59 -1.72 3.79"]}, {"method": "HSE06", "charge": -1, "stable_for_fermi_levels_eV": null, "net_spin_μB": 1, "structure": "One Cl lies 0.53 Å from a 3-fold site of S, with 2 W at 2.50 Å, 6 S at 2.95 to 3.18 Å and 1 Re at 3.14 Å. One Re lies on a 6-fold site of W, with 5 S at 2.32 to 2.38 Å. Those two atoms are 3.14 Å apart. Its largest moments, in μB, are 0.15 on W and 0.14 on W.", "energy_eV": {"HSE06": -656.584}, "of_which_Kumagai_Oba_correction_eV": 0.129}, {"method": "HSE06", "charge": -2, "stable_for_fermi_levels_eV": null, "net_spin_μB": 0, "structure": "One Cl lies 0.59 Å from a 3-fold site of S, with 2 W at 2.51 to 2.52 Å, 6 S at 2.98 to 3.17 Å and 1 Re at 3.20 Å. One Re lies on a 6-fold site of W, with 5 S at 2.32 to 2.38 Å. Those two atoms are 3.20 Å apart.", "energy_eV": {"HSE06": -654.825}, "of_which_Kumagai_Oba_correction_eV": 0.536}], "search": {"charges_tried": [-4, -3, -2, -1, 0, 1, 2, 3, 4], "r2SCAN_relaxations_in_the_small_cell": 343, "r2SCAN_relaxations_in_the_main_cell": 23, "HSE06_relaxations": 6}, "host_crystal": {"lattice": "measured (Schutte et al., Journal of Solid State Chemistry, 1987, doi:10.1016/0022-4596(87)90057-0), with the atoms relaxed in r²SCAN", "primitive_cell_Å": ["3.1530 0.0000 0.0000", "-1.5765 2.7306 0.0000", "0.0000 0.0000 12.3230"], "atoms_Å": ["W 0.0000 1.8204 3.0808", "W 1.5765 0.9102 9.2423", "S 0.0000 1.8204 7.6779", "S 1.5765 0.9102 4.6451", "S 1.5765 0.9102 1.5164", "S 0.0000 1.8204 10.8066"], "static_permittivity_in_r2SCAN_xx_yy_zz": [13.4, 13.4, 5.8], "supercells": {"small": {"atoms": 72, "nearest_image_Å": 10.9}, "main": {"atoms": 120, "nearest_image_Å": 12.6, "matrix": [[0, -4, 0], [1, 0, 1], [-5, -3, 0]], "k_point": [0.23, 0.27, 0.25]}, "large": {"atoms": 240, "nearest_image_Å": 17.6}}}, "notes_on_the_results": {"notes_with_values_in_HSE06_unless_they_name_another_method": ["HSE06's donor level of Re_W is probably too deep, since a review's effective-mass estimate (Krasheninnikov and others, Beilstein J. Nanotechnol. 17, 454) is 0.1 to 0.2 eV for the ionisation of such dopants in bulk crystals like MoS₂."]}, "run_times": ["search of many r²SCAN relaxations, four at a time, in the small cell, 13 runs (72 atoms): 478 to 2,017 s each on 16 vCPUs (AMD EPYC).", "r²SCAN relaxation, in the main cell, 30 runs: 48 to 205 s each on 8 vCPUs (AMD EPYC, Intel Xeon).", "HSE06 band edges, in the primitive cell (6 atoms): 13 s on 32 vCPUs (AMD EPYC).", "r²SCAN band edges, in the primitive cell, 2 runs (6 atoms): 6 to 11 s each on 32 vCPUs (AMD EPYC).", "HSE06 relaxation, in the main cell, 7 runs: 6 to 15 s each on one H100.", "r²SCAN relaxation, in the large cell, 4 runs: 4 to 7 s each on one H100.", "HSE06 band edges, in the primitive cell (6 atoms): 84 s on 16 vCPUs (Intel Xeon)."]}